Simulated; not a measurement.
{"formula": "LaNiSi", "space_group": "P2_13", "property": "optical response and colour of a metal", "method": {"name": "r²SCAN", "program": "dft", "known_error": "In our tests on 21 metals, its reflectance near 633 nm missed the measured one by 4 percentage points in the median, but by 19 to 28 in copper, TiN and AuAl₂, and in an earlier test by 38 in VN."}, "notes": ["The spectrum is that of independent particles, without local fields or spin–orbit coupling. The free electrons' damping isn't calculated, but taken as 0.1 eV. The transitions between bands are smeared by 0.1 eV, and their lifetimes, which would smooth peaks and dips, are left out.", "A reflectance is a flat surface's at normal incidence, and the colour is that of its mirror reflection in daylight. They and ε are means over polarisations. The film is free-standing and has that mean ε, and the sunlight is AM1.5G. The sphere is far smaller than the wavelength, and a value for a range is a mean over photon energy.", "r²SCAN misplaces the f levels of La, so the transitions from or to them are unreliable.", "The lowest plasmon is taken as the first energy at which ε₁ rises through zero with an ε₂ under 2, or under 5 if that zero is sharp. The strongest peak of energy loss can lie far higher. Over 8 eV ε₁ often grazes zero, so the plasmon can be many eV wide, and another zero could have counted. Its energy hasn't been tested against measurement."], "structure": {"cell": {"a": 6.226}, "sites": [["La", "4a", 0.1175, 0.1175, 0.1175], ["Ni", "4a", 0.8386, 0.8386, 0.8386], ["Si", "4a", 0.4098, 0.4098, 0.4098]], "relaxed_in": "r²SCAN", "starting_structure": "a calculated one from the Alexandria database"}, "values": {"unscreened_plasma_energy_of_free_electrons_eV": 2.15, "lowest_plasmon_eV": 13.71, "interband_onset_eV": null, "reflectance_percent": {"450 nm": 43, "550 nm": 56, "633 nm": 60, "650 nm": 60}, "permittivity_at_633_nm": {"ε1": -4.5, "ε2": 25}, "interband_ε2": {"0.5 eV": 57, "0.75 eV": 22, "1 eV": 22, "1.25 eV": 27, "1.5 eV": 32, "2 eV": 23, "3 eV": 11, "5 eV": 8.4}, "plasmonic_quality_−ε1/ε2_at_633_nm": 0.18, "colour_CIELAB": {"L*": 80, "a*": -1, "b*": 12, "C*": 12}, "sunlight_absorbed_by_an_opaque_piece_percent": 45, "daylight_through_a_10_nm_film_percent": 26, "absorption_of_a_small_sphere_in_water_um2_per_um3": {"400 to 700 nm": 18, "700 to 1350 nm": 3.9}, "mean_interband_ε2_from_800_to_2500_nm": 28}, "ground_state": {"method": "r²SCAN", "program": "dft", "energy_above_hull_meV_per_atom": 0, "magnetic_order": "none"}, "notes_on_the_results": {"notes": ["The mean ε₁ first rises through zero at 0.31 eV, but with an ε₂ of 88 that is too damped to count as a plasmon. The lowest zero that is sharp, or has little loss, is the plasmon at 13.71 eV.", "Up to 8 eV, the mean ε₂ of the transitions between bands has local peaks of 33 at 1.5 eV and 6.3 at 6.7 eV. It is already over 1 at 0.3 eV, the lowest energy that is looked at, so no onset is given. A clear window, in which it stays under 1 just above the plasmon, is looked for only where the plasmon lies under 5 eV.", "The absorption of a small sphere of it in water has no strong, clear peak between 0.5 and 5 eV, but rises to 62 μm² per μm³ by 5 eV. The sphere's plasmon needs ε₁ near −3.5 and a small ε₂."]}, "run_times": {"this_property": ["r²SCAN single point with independent-particle optics (12 atoms, 250 k-points, 206 bands, k·p interpolation between the k-points): 2.3 min on 4 vCPUs (Intel Xeon)."]}}